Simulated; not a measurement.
{"formula": "BeIn2Po4", "space_group": "I-4", "property": "relaxed structure and formation energy", "method": {"name": "r²SCAN+rVV10", "program": "our DFT code", "known_error": "On compounds with a large volume per atom in our tests, it missed measured formation enthalpies by 0.06 eV per atom and volumes by 1.7% on average."}, "notes": ["A learned potential took the relaxation's first steps, and DFT finished it. No distortion of lower symmetry was looked for, except any that an order of spins or orbitals brings, so the crystal may be unstable against one.", "The hull is built from a list of measured and predicted phases of these elements, in the same method. Most of those were relaxed by a learned potential and then loosely by DFT, which in a few left the potential's cell as it was.", "Without spin–orbit coupling, which lowers free atoms of Tl, Pb, Bi and Po, the cohesive energy is too high.", "The density takes Po's mass number as 209.", "A label such as In1 counts that element's sites, in the structure's order.", "Our list of phases has no other structure of this formula, so none was compared.", "Nearly all the compounds of Po from which the hull is built are copies of like elements' compounds, so a missing competing phase is likelier than usual.", "Polonium has no stable isotope, so this crystal is radioactive.", "Without spin–orbit coupling, the gap in r²SCAN+rVV10 of a compound of Pb, Bi or Po can be far wider than the real one, as it is in PbTe and Bi₂Te₃.", "With spin–orbit coupling a gap in r²SCAN+rVV10 is usually too narrow, so it needn't be nearer the real one than the gap without."], "caution": "Some of these results are doubtful; see the notes after them.", "structure": {"cell": {"a": 6.188, "c": 12.525}, "sites": [["Be", "2a", 0, 0, 0], ["In", "2b", 0, 0, 0.5], ["In", "2c", 0, 0.5, 0.25], ["Po", "8g", 0.1933, 0.2569, 0.8713]], "relaxed_in": "r²SCAN+rVV10", "before_relaxation": {"source": "a guess, made by putting other elements into another crystal's structure, with its cell estimated from like compounds, by learned potentials and a fit to DFT's volumes", "space_group": "I-4", "cell": {"a": 6.231, "c": 12.576}, "sites": [["Be", "2a", 0, 0, 0], ["In", "2b", 0, 0, 0.5], ["In", "2c", 0, 0.5, 0.25], ["Po", "8g", 0.1958, 0.2538, 0.8728]]}}, "values": {"formation_energy_eV_per_atom": -0.234, "energy_above_hull_meV_per_atom": 0, "cohesive_energy_eV_per_atom": 2.94, "band_gap_eV": 0.63, "gap_is_direct": true, "least_direct_gap_eV": 0.63, "density_g_per_cm3": 7.44, "volume_Å3_per_atom": 34.26, "magnetic_order": "none", "formation_energy_with_spin_orbit_eV_per_atom": -0.149, "band_gap_with_spin_orbit_eV": 0.0, "states_at_fermi_level_with_spin_orbit_per_eV_per_atom": 0.002, "dimensions_of_bonding": 3, "is_polar": false, "nearest_neighbours_Å": {"Be–Po": 2.56, "In–Po": 2.9}, "neighbours": {"Be": "4 Po at 2.56 Å [tetrahedron, angles 102 to 113°]", "In1": "4 Po at 2.91 Å [tetrahedron]", "In2": "4 Po at 2.90 Å [tetrahedron, angles 106 to 117°]", "Po": "1 Be at 2.56 Å and 2 In at 2.90 and 2.91 Å"}, "shortest_distances_of_other_pairs_Å": {"Po–Po": 3.84}, "lowest_mixture_of_other_formulas": [{"formula": "In7Po10", "space_group": "R32", "share_of_atoms": 0.648, "formation_energy_eV_per_atom": -0.267, "structure_is_by_analogy": true}, {"formula": "BePo", "space_group": "F-43m", "share_of_atoms": 0.286, "formation_energy_eV_per_atom": -0.116, "structure_is_by_analogy": true}, {"formula": "In2Po5", "space_group": "C2/m", "share_of_atoms": 0.067, "formation_energy_eV_per_atom": -0.21, "structure_is_by_analogy": true}], "energy_above_that_mixture_meV_per_atom": -14}, "notes_on_the_results": {"notes": ["The values with spin–orbit coupling rest on a further run, with no atom moved. All the others leave it out. In our tests on six compounds, our DFT code and VASP differed by 0.01 eV per atom on average in the coupling's effect on the formation energy. The states at the Fermi level that it has with the coupling are averaged over about 0.1 eV, and the mesh of k-points doesn't resolve so few.", "With a gap as narrow as this crystal's, r²SCAN+rVV10 can put the wrong valley lowest, as it does in Ge.", "The formation energy is relative to hcp Be, fcc In and simple cubic Po.", "The relaxed crystal is itself among the listed phases, one built by analogy with a form of MgIn₂Te₄.", "No moments survive from a start with parallel spins.", "The band gap is direct, at Γ.", "With spin–orbit coupling it has no gap, as the valence and conduction bands touch."]}, "run_times": {"relaxation_and_ground_state": ["The learned potential PET-MAD, first guess at the structure, which DFT may not use (7 atoms): 14 s on 4 vCPUs (Intel Xeon).", "Our DFT code, r²SCAN+rVV10 single point, 3 runs (7 atoms): from 27 s (4×4×4 k-mesh) to 1.7 min (36 k-points, spin-polarised) on 4 vCPUs (Intel Xeon), summing to 2.9 min.", "Our DFT code, r²SCAN+rVV10 relaxation (7 atoms, 75 k-points, 8 steps): 5.2 min on 4 vCPUs (Intel Xeon).", "Our DFT code, r²SCAN+rVV10 single point with band energies (7 atoms, 5×5×5 k-mesh, bands at 80 k-points): 25 s on 16 vCPUs (Intel Xeon).", "Our DFT code, r²SCAN+rVV10 single point with band energies, 3 runs (7 atoms, 5×5×5 k-mesh): from 56 s (bands at 15 k-points) to 64 s (bands at 13 k-points) on 4 vCPUs (Intel Xeon), summing to 3.0 min.", "Our DFT code, r²SCAN+rVV10+SOC single point with band energies, 2 runs (7 atoms, 4×4×4 k-mesh): 63 s (bands at 9 k-points) and 4.9 min (with a search for the band edges over many further k-points) on 16 vCPUs (Intel Xeon).", "Our DFT code, r²SCAN+rVV10+SOC single point with density of states (7 atoms, 75 k-points, 600-point k-mesh for the density of states): 3.0 min on 16 vCPUs (Intel Xeon).", "Together these used 3.2 vCPU-hours."]}}